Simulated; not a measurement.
{"formula": "Ce2N2Te", "space_group": "I4/mmm", "property": "electric field gradients and quadrupole couplings", "method": {"name": "r²SCAN", "program": "our DFT code", "known_error": "In our tests on 74 crystals, 83 quadrupole couplings of various elements lay typically 10% from the measured ones, and within 25% four times in five, though small ones can be far off."}, "notes": ["The gradients are for atoms at rest. Vzz is the tensor's principal value of largest size. A coupling is the size of eQVzz/h, for the isotope's tabulated quadrupole moment Q (Stone, IAEA, INDC(NDS)-0833, 2021).", "Spin–orbit coupling is left out, which can move the gradients at and beside Ce and Te. In our tests it moved some heavy elements' by next to nothing, and Bi's in Bi₂Se₃ by over half.", "The remaining notes are on the crystal's structure and ground state.", "With spin–orbit coupling a gap in r²SCAN is usually too narrow, so it needn't be nearer the real one than the gap without."], "caution": "The crystal's structure or ground state is in some doubt; see the notes after the results.", "structure": {"cell": {"a": 3.998, "c": 12.795}, "sites": [["Ce", "4e", 0, 0, 0.3361], ["N", "4d", 0, 0.5, 0.25], ["Te", "2a", 0, 0, 0]], "relaxed_in": "r²SCAN", "starting_structure": "a calculated one, made by putting other elements into a structure from the Materials Project or the Crystallography Open Database and relaxing it with the learned potential PET-OMat"}, "values": {"sites": {"Ce": {"Vzz_1e21_V_per_m2": null}, "N": {"Vzz_1e21_V_per_m2": 0.54, "asymmetry": 0.0, "Vzz_axis": "along c", "isotope": "14N", "quadrupole_coupling_size_MHz": 0.268, "highest_NQR_line_MHz": 0.201}, "Te": {"Vzz_1e21_V_per_m2": -0.96, "asymmetry": 0.0}}}, "ground_state": {"method": "r²SCAN", "program": "our DFT code", "energy_above_hull_meV_per_atom": 0, "magnetic_order": "none"}, "repeats": [{"of": "a calculation of field gradients", "report": ["Where the record gives no value, any figure that this repeat has for it isn't a value either.", "Electric field gradients at N, by VASP in r²SCAN, for the crystal at rest. Vzz is the tensor's principal value of largest size, in 10²¹ V/m², and η its asymmetry. C_Q is the size of eQVzz/h, for ¹⁴N, which has spin 1 and Q = +20.44 mb. Every atom is held where it was in our DFT code's calculation of the field gradients.", "N: Vzz = +0.57 along c and η = 0, so ¹⁴N has C_Q = 0.282 MHz and its highest NQR line at 0.211 MHz.", "Vzz at other sites: Ce +13.7, Te −0.89. Vzz at Ce is unsure, since the f shell may be partly filled, and this calculation can't be relied on for which of its orbitals are filled.", "Spin–orbit coupling is left out, which can move the gradients at and beside Ce and Te.", "In our tests in r²SCAN, gradients of under 10²¹ V/m² differed between the two codes by 0.09 × 10²¹ or more at one site in ten.", "The number of sites follows from the structure, which the repeat holds, so it isn't checked."]}], "notes_on_the_results": {"notes": ["In 10²¹ V/m², Vzz comes out as +14.8 (asymmetry 0.00) at Ce. That isn't given as a value, since the f shell may be partly filled, and this calculation can't be relied on for which of its orbitals are filled.", "By Löwdin's projections, N's p orbital along the axis of Vzz holds 1.33 electrons, and the two across it 1.30 each on average. These counts move charge from anions to cations, so they compare only between sites with like neighbours, and to about 0.03 electron. In our tests an imbalance of under 0.2 electron followed the gradient poorly.", "The remaining notes are on the crystal's structure and ground state.", "Without spin–orbit coupling, a narrow gap in r²SCAN of a compound of Sb, Te, Hg or Tl can be too wide as well as too narrow."]}, "run_times": {"this_property": ["Our DFT code, r²SCAN single point with electric field gradients (5 atoms, 400 k-points): 9 s on 4 vCPUs (AMD EPYC).", "Our DFT code, r²SCAN single point (5 atoms, 400 k-points): 7 s on 4 vCPUs (AMD EPYC).", "Together these used 64 vCPU-seconds."]}}